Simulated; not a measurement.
{"formula": "Na2PaPuTe4", "space_group": "P2/m", "property": "electric field gradients and quadrupole couplings", "method": {"name": "r²SCAN+rVV10", "program": "dft", "known_error": "In our tests on 74 crystals, none a known magnet or with a U, 83 quadrupole couplings lay typically 10% from the measured ones, but small ones can be far off, and in four salts with nearly degenerate d orbitals Fe's Mössbauer splittings were mostly 1.6 to 3 times too large."}, "notes": ["The gradients are for atoms at rest. Vzz is the tensor's principal value of largest size. A coupling is the size of eQVzz/h, for the isotope's tabulated quadrupole moment Q (Stone, IAEA, INDC(NDS)-0833, 2021). A site's number counts its element's sites in the structure's order.", "Spin–orbit coupling is left out, which can move the gradients at and beside Pa, Pu and Te. In our tests it moved some heavy elements' by next to nothing, and Bi's in Bi₂Se₃ by over half.", "The gradients are those of the magnetic state, whose order, uneven filling of the orbitals or slight distortion can give a site a gradient or an asymmetry that the structure's symmetry forbids. Where it makes a site's atoms differ, the largest is given. An NQR line leaves out the hyperfine field of that order, which would split it.", "The remaining notes are on the crystal's structure and ground state.", "Few compounds of Pa have been made, so a missing competing phase is likelier than usual.", "A partly filled 5f shell has several states in r²SCAN, and a calculation can end in one that is up to 0.1 eV per atom above the lowest, with another gap and another ranking of the magnetic orders. In our tests, r²SCAN's volumes for metals with moments on uranium, plutonium or americium ran from 6% too small to 15% too large.", "DFT can miss strong correlation in the 5f bands of protactinium and plutonium, so the real states at the Fermi level may be quite different.", "r²SCAN+rVV10 can give a metal moments that are too large, or that the real one lacks, and can choose the wrong order."], "caution": "Some of these results are doubtful; see the notes after them.", "values": {"sites": {"Na1": {"Vzz_1e21_V_per_m2": 0.07, "asymmetry": 0.78, "Vzz_axis": "at 22° to its shortest bond (to Te)", "isotope": "23Na", "quadrupole_coupling_size_MHz": 0.187, "highest_NQR_line_MHz": 0.103}, "Na2": {"Vzz_1e21_V_per_m2": -0.07, "asymmetry": 0.85, "Vzz_axis": "at 76° to its shortest bond (to Te)", "isotope": "23Na", "quadrupole_coupling_size_MHz": 0.169, "highest_NQR_line_MHz": 0.094}, "Pa": {"Vzz_1e21_V_per_m2": null}, "Pu": {"Vzz_1e21_V_per_m2": null}, "Te1": {"Vzz_1e21_V_per_m2": -1.83, "asymmetry": 0.19}, "Te2": {"Vzz_1e21_V_per_m2": 0.91, "asymmetry": 0.12}}}, "structure": {"cell": {"a": 7.773, "b": 4.458, "c": 7.883, "beta": 108.87}, "sites": [["Na", "1a", 0, 0, 0], ["Na", "1e", 0.5, 0.5, 0], ["Pa", "1f", 0, 0.5, 0.5], ["Pu", "1g", 0.5, 0, 0.5], ["Te", "2m", 0.2433, 0, 0.7419], ["Te", "2n", 0.2473, 0.5, 0.2575]], "relaxed_in": "r²SCAN+rVV10", "starting_structure": "a calculated one from the Alexandria database"}, "ground_state": {"method": "r²SCAN+rVV10", "program": "dft", "energy_above_hull_meV_per_atom": 6, "magnetic_order": "ferromagnetic"}, "notes_on_the_results": {"notes": ["In 10²¹ V/m², Vzz comes out as −4.24 (asymmetry 0.53) at Pa and −10.9 (asymmetry 0.71) at Pu. That isn't given as a value, since the f shell may be partly filled, and this calculation can't be relied on for which of its orbitals are filled.", "At Te1 and Te2, a coarser mesh of k-points may change the gradient by up to a quarter, or by 0.04 × 10²¹ V/m² where it is small.", "Where the asymmetry is near 1, Vzz's sign and axis say little.", "The remaining notes are on the crystal's structure and ground state.", "The ground state's moments on protactinium and plutonium are the spins alone, without the orbital moments that spin–orbit coupling brings. The real moments on protactinium and plutonium, and their order, may be quite different, and in many such metals they vanish."]}, "run_times": {"this_property": ["r²SCAN+rVV10 single point with electric field gradients (8 atoms, 1,458 k-points, spin-polarised): 14 min on 32 vCPUs (Intel Xeon).", "r²SCAN+rVV10 single point with electric field gradients (8 atoms, 686 k-points, spin-polarised): 6.3 min on 16 vCPUs (Intel Xeon).", "Together these used 9.4 vCPU-hours."]}}